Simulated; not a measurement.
{"formula": "RuOBr2", "space_group": "Immm", "property": "altermagnetism and spin splitting", "method": {"name": "r²SCAN+rVV10", "program": "dft", "known_error": "Its classing of a given order agreed with a second analysis for all 137 antiferromagnets in our tests, so it is as sure as the calculated order and structure."}, "notes": ["In the calculated order, spins are opposed in all of the Ru–Ru pairs at 3.68 Å and in none at 3.71 Å. The real crystal's pattern can be another.", "The remaining notes are on the crystal's structure and ground state.", "Without a U, the gap in r²SCAN+rVV10 of a compound with moments on an open d shell can be several times too narrow.", "r²SCAN+rVV10 can choose the wrong magnetic order, or give one to a crystal that really has none."], "caution": "The crystal's structure or ground state is in some doubt; see the notes after the results.", "values": {"is_altermagnet": false, "largest_spin_moment_within_a_sphere_μB": 0.59}, "structure": {"cell": {"a": 3.679, "b": 3.714, "c": 12.091}, "sites": [["Ru", "2a", 0, 0, 0], ["O", "2b", 0, 0.5, 0.5], ["Br", "4j", 0.5, 0, 0.3575]], "relaxed_in": "r²SCAN+rVV10", "starting_structure": "a calculated one from the Open Quantum Materials Database"}, "ground_state": {"method": "r²SCAN+rVV10", "program": "dft", "energy_above_hull_meV_per_atom": 0, "magnetic_order": "antiferromagnetic"}, "notes_on_the_results": {"notes": ["It isn't an altermagnet, since a translation takes one spin's atoms to the other's, which makes the two spins' bands the same at every k-point. None of the orders that were searched is one.", "The remaining notes are on the crystal's structure and ground state.", "The ground state leaves out spin–orbit coupling, which is strong on Ru, and can change or remove the moments, and with them the order and any gap."]}}